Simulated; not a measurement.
{"subject": "Segregation of C as an interstitial to the coincidence interface of NiAl(110) with O-terminated α-quartz SiO2(0001)", "series": ["Guests as interstitials at the coincidence interface of NiAl(110) with O-terminated α-quartz SiO2(0001), in which the guest changes", "C as an interstitial at the interfaces of NiAl (CsCl type), in which the other material or the faces that meet changes"], "method": "Plane-wave PAW r²SCAN, at a cutoff of 540 eV, with no spin–orbit coupling, zero-point energy or entropy. The periodic cell has 320 sites and one guest for every 1.74 nm² of the interface, 8.6 Å from its images. Its size is fixed, and its second interface, whose atoms are held, is 12.1 Å away across the NiAl. The learned potential PET-MAD proposed forms at the interface from 66 starts. r²SCAN relaxed 8 of those forms, mostly the likeliest to be lowest. The perfect crystal, in a cell of 128 sites, was searched likewise. The potential also started the guest on the host's sites, with that atom pushed into a hole or onto the face, and in further holes. Forms that DFT found lower from those are included. Throughout, the perfect crystal included, the guest is an added atom. It may prefer another sort of site, which isn't compared here. A guest beside a vacancy wasn't tried, and a large one may lie lower there. Nor was it tried on the sites of the SiO2 or inside that, where it may lie lower. Relaxations ran to 0.015 eV/Å, looser than the program's default, on 2 k-points with a Gaussian smearing of 0.25 eV. Each energy is a single point on 14 k-points, at a smearing of 0.15 eV, with a search for lower electronic states, extrapolated to no smearing. In those the program solves a few k-points and interpolates to the rest, which isn't its default, and the search's trials take a coarser mesh. The other cells' meshes are about as dense. The other methods are such single points on r²SCAN's lowest structures, scaled to their own volume of NiAl: PBEsol (510 eV, lengths × 0.9993) and RPBE (510 eV, lengths × 1.0186). Neighbours are an element's atoms up to 1.25 times as far as its nearest. A segregation energy is a form's energy less that of the guest's lowest form in the perfect crystal, so a negative one means that the interface binds it. Whether the guest would dissolve or precipitate isn't tested.", "known_errors": "In our tests on 6 cases at interfaces, twice the area moved the lowest segregation energy by 0.04 eV on average (8% of the mean size, and at most 0.11 eV), and the change in the work of separation by 0.07 eV on average (8% of the mean size, and at most 0.18 eV). Harder searches on other potentials found a form over 0.05 eV lower, in the bulk or at the interface, in none of 20 random cases, and on the faces in 4 of 20. None of those tests had a compound wire or SiO2. An added guest in a conducting compound has many forms. ", "lab_check": "Too few measurements could be compared to pass or fail our segregation energies at interfaces. Against the only one, a loosely measured enthalpy at Al's interface with Al₂O₃, r²SCAN bound the guest too weakly, by 57% of the measured size.", "clean_interface": {"method": "r²SCAN", "surface_cells_of_wire_and_partner": [15, 8], "angle_between_their_shortest_lattice_vectors_deg": 30.0, "wire_strain_percent": 0, "partner_principal_strains_percent": [2.9, 0.8], "wire_thickness_A": 12.1, "partner_thickness_A": 10.9, "wire_atoms_in_a_full_layer": 30, "wire_atoms_added_at_the_interface": 4, "wires_outer_layers": [{"atoms": 5, "spacing_from_the_partners_first_layer_A": 0.46}, {"atoms": 29, "spacing_from_the_partners_first_layer_A": 2.39}], "pairs_across_the_interface": {"Al-O": {"shortest_A": 1.72, "within_2.24_A": {"pairs_per_nm2": 14.4, "mean_A": 1.88}}, "Al-Si": {"shortest_A": 2.82}, "Ni-O": {"shortest_A": 2.18, "within_2.28_A": {"pairs_per_nm2": 1.1, "mean_A": 2.21}}, "Ni-Si": {"shortest_A": 3.21}}, "work_of_separation_J_m2": 5.68, "parted_face": "The faces keep the interface's own arrangement or number of atoms, so they aren't both perfect.", "work_of_adhesion_against_a_perfect_face_J_m2": 5.0, "work_of_parting_one_layer_within_the_wire_J_m2": 3.37, "bonds_that_the_partners_bare_face_formed_A": {"O-O": [1.44, 1.61, 1.61, 1.61, 1.61, 1.62, 1.62]}, "partner": "Every layer of it has distorted, by 0.31 to 1.19 Å.", "found_by": "learned potentials' searches over translations and the number of the wire's formula units, with the lowest forms relaxed in r²SCAN. The orientation and termination were chosen, and the interface was kept sharp.", "antisites": "The clean interface already has Ni on sites of the crystal's Al (1.3 to 1.6 Å from the plane). Sites here are named by their atoms in the clean cell. So a guest or vacancy in such an atom's place is really on the other sublattice, and its binding includes that antisite's removal, while the other element in its place restores the crystal's order."}, "in_the_perfect_crystal": [{"form": "interstitial", "r²SCAN": {"nearest_site_of_the_clean_cell_A": 1.43, "guest_to_neighbours_A": {"Al": [1.85, 1.86], "Ni": [1.95, 1.95, 1.95, 1.95]}, "guest_Voronoi_volume_A3": 7.1, "largest_move_of_the_host_A": 0.42, "guest_Bader_charge_e": -1.99}}, {"form": "interstitial", "r²SCAN": {"nearest_site_of_the_clean_cell_A": 1.43, "guest_to_neighbours_A": {"Ni": [1.8, 1.8], "Al": [2.04, 2.04, 2.04, 2.04]}, "guest_Voronoi_volume_A3": 7.5, "largest_move_of_the_host_A": 0.37, "guest_Bader_charge_e": -2.45, "above_the_lowest_eV": 0.06}}], "at_the_interface": [{"form": "interstitial, 1.3 Å from the plane", "such_places_per_nm2": 0.57, "r²SCAN": {"nearest_site_of_the_clean_cell_A": 1.49, "guest_to_neighbours_A": {"Ni": [1.8, 1.81, 1.86, 1.95], "Al": [2.02, 2.13]}, "guest_Voronoi_volume_A3": 7.9, "largest_move_of_the_host_A": 0.72, "guest_Bader_charge_e": -1.57, "segregation_energy_eV": -2.41}}, {"form": "interstitial, 1.2 Å from the plane", "such_places_per_nm2": 0.57, "r²SCAN": {"nearest_site_of_the_clean_cell_A": 1.45, "guest_to_neighbours_A": {"Ni": [1.77, 1.8, 1.8], "Al": [2.12, 2.16]}, "guest_Voronoi_volume_A3": 9.1, "largest_move_of_the_host_A": 0.46, "guest_Bader_charge_e": -1.44, "segregation_energy_eV": -2.36}}, {"form": "interstitial, 1.1 Å from the plane", "such_places_per_nm2": 0.57, "r²SCAN": {"nearest_site_of_the_clean_cell_A": 1.43, "guest_to_neighbours_A": {"Ni": [1.79, 1.81, 1.81], "Al": [2.17, 2.19, 2.38]}, "guest_Voronoi_volume_A3": 8.6, "largest_move_of_the_host_A": 0.37, "guest_Bader_charge_e": -1.54, "segregation_energy_eV": -2.35}}, {"form": "interstitial, 0.6 Å from the plane", "such_places_per_nm2": 0.57, "r²SCAN": {"nearest_site_of_the_clean_cell_A": 1.48, "guest_to_neighbours_A": {"Ni": [1.77, 1.93, 2.01], "Al": [2.01, 2.15]}, "guest_Voronoi_volume_A3": 11.1, "largest_move_of_the_host_A": 0.32, "guest_Bader_charge_e": -1.52, "segregation_energy_eV": -2.33}}, {"form": "interstitial, 1.5 Å from the plane", "such_places_per_nm2": 0.57, "r²SCAN": {"nearest_site_of_the_clean_cell_A": 1.35, "guest_to_neighbours_A": {"Ni": [1.75, 1.83, 1.88, 2.02], "Al": [1.96]}, "guest_Voronoi_volume_A3": 9.1, "largest_move_of_the_host_A": 0.7, "guest_Bader_charge_e": -1.28, "segregation_energy_eV": -2.21}}, {"form": "interstitial, 1.9 Å from the plane", "such_places_per_nm2": 0.57, "r²SCAN": {"nearest_site_of_the_clean_cell_A": 1.19, "guest_to_neighbours_A": {"Ni": [1.91, 1.92, 1.96, 2.02], "Al": [2.0, 2.12]}, "guest_Voronoi_volume_A3": 8.9, "largest_move_of_the_host_A": 1.06, "guest_Bader_charge_e": -1.64, "segregation_energy_eV": -2.16}}], "lowest_form": {"segregation_energy_eV": {"r²SCAN": -2.41, "PBEsol": -2.18}, "agreement": "The methods agree on the sign. In r²SCAN and PBEsol the interface binds the guest. They span 0.23 eV, or 10% of the largest."}, "cohesion": {"method": "The cell is parted between its two materials by 13 Å of vacuum, with a dipole correction, and relaxed. The change in the work of separation is the guest's energy on the faces less that in its lowest form at the interface (Rice and Wang's measure), so a positive one strengthens it and a negative one embrittles it. This is ideal brittle parting, with no plasticity, and it matters only as far as the guest gathers there. r²SCAN relaxed 5 of the potential's forms on the faces. The two materials stay joined at the cell's second interface.", "lab_check": "This sort missed its lab check, of the sign of a guest's effect on adhesion. With the guest in the lowest form that counted on either face, r²SCAN (in some cases r²SCAN+rVV10) had the right sign in 12 of 13 cases where it lowers a measured adhesion, and in 6 of 11 where it raises one (3 of 11 before we found values on oxides' faces unsound, and stopped counting them). With the guest kept on the wire's face those were 9 of 13 and 9 of 11. Most of the measurements are loose, and a bare face can be far more reactive than a real one.", "doubts": ["The bare oxygen-rich face is far more reactive than a real one, and the lowest way of pairing its oxygens wasn't searched for.", "Some of these results are doubtful; see the notes after them."], "with_the_guest_on_the_face_of_the_wire": {"form": "added, 1.5 Å beneath the outermost plane of the face of NiAl, though open to the vacuum", "r²SCAN": {"guest_to_neighbours_A": {"Ni": [1.78, 1.78, 1.83], "Al": [2.1, 2.32]}, "largest_move_of_the_host_A": 0.37, "guest_Bader_charge_e": -1.4, "change_in_work_function_eV": 0.0, "segregation_energy_eV": -2.77}, "change_in_work_of_separation_eV_per_guest": {"r²SCAN": -0.36, "PBEsol": -0.41}, "at_this_coverage": {"r²SCAN": {"J_m2": -0.03, "percent_of_the_clean_work": -0.6}}, "agreement": "The methods agree on the sign. In r²SCAN and PBEsol it lowers the work of this parting, which may not be the easiest. They span 0.05 eV, or 12% of the largest."}, "with_the_guest_on_the_face_of_the_other_material": "No value is given. That parting may be the easier one.", "notes_on_the_results": {"doubts": ["Relaxed again without the guest, the host of the form on the NiAl ends in another form, 0.22 eV below the clean parted cell in r²SCAN. The guest's energies there count from that host. If it takes that form only once the guest has gone, they're too high by as much.", "In r²SCAN, PBEsol and RPBE, on the faces, the cell without the guest is magnetic, and the guest can change its moments.", "The clean NiAl parts more easily within itself, so this isn't where the joint would break, and its own atoms may also gain by staying on the other face.", "So its faces are metastable, and the value of a guest that disturbs them is unsure by up to about 1.0 eV."]}}, "structure": {"about": "The lowest form at the interface, relaxed in r²SCAN, in Å, from the guest outwards. The interface is normal to z.", "cell": [[8.591, 0.0, 0.0], [0.0, 20.248, 0.0], [-0.206, -1.118, 22.998]], "atoms": "C 0.00 0.00 0.00; Ni 1.78 0.01 -0.24; Ni -1.78 -0.09 -0.31; Ni -0.12 1.85 -0.06; Ni 0.01 -1.92 -0.34; Al -0.24 -1.01 1.73; Al 0.00 -0.08 -2.13; O 1.05 -0.78 2.83; Ni 1.50 1.94 -2.03; O -1.68 -0.82 2.64; Ni -1.55 1.93 -2.11; Ni 1.59 -2.11 -2.11; Ni -1.58 -2.07 -2.16; Al -2.84 1.97 0.29; Al -2.76 -2.18 0.14; Al 2.82 2.12 0.16; Al 2.88 -2.09 0.17; Al 2.93 -0.10 -2.26; Al -2.98 -0.08 -2.28; Al -0.48 3.46 1.80; Si -2.10 0.56 3.30; O -0.83 1.54 3.55; O 2.83 1.93 2.13; O -3.19 1.34 2.37; Si 2.21 -1.82 3.13; Ni 1.34 4.03 -0.10; Ni -1.50 3.98 -0.23; O 2.83 -2.59 1.89; Ni 4.27 -0.07 -0.24; Ni 1.44 -4.04 -0.21; Al 3.86 0.46 1.97; Ni -1.44 -0.07 -4.16; Al 0.00 3.89 -2.06; Ni 1.43 -0.10 -4.17; Al -0.09 -4.02 -1.92; Al -0.01 1.94 -4.07; Al 0.00 -2.11 -4.09; O -2.87 -3.38 1.50; O 1.08 3.85 2.47; Si 2.22 3.02 3.21; O -0.84 -3.60 3.27; O 3.47 -0.64 3.52; Ni 4.27 1.98 -2.01; Ni -4.27 -2.19 -1.91; Si 0.08 1.76 4.90; O 1.58 2.18 4.46; Al 2.85 3.99 -1.99; O -1.57 4.09 2.99; Al 2.84 1.94 -4.09; Al -2.90 3.97 -2.13; O 1.62 -2.87 4.23; Al -2.90 1.95 -4.12; Al -2.82 -4.16 -2.00; Si -2.06 -4.39 2.48; Al 2.90 -4.16 -2.02; Al 2.90 -2.13 -4.13; O -2.84 0.15 4.69; Al -2.90 -2.12 -4.16; Si 0.09 -3.35 4.60; O 0.09 0.38 5.70; Ni -4.20 4.02 -0.16; Ni 1.44 3.97 -4.04; Ni -1.43 4.00 -4.08; Ni 1.41 -4.13 -4.01; O -1.46 -5.56 1.46; Ni -1.42 -4.13 -4.04; Al -0.07 5.98 -0.13; Ni -4.25 -4.25 -0.09; O -0.54 -2.20 5.57; Ni 4.26 -0.08 -4.34; Al 0.01 -6.13 0.38; Al 0.00 -0.09 -6.21; O 3.34 4.04 3.77; Ni 1.50 5.99 -1.94; Ni -1.50 5.98 -2.06; O -0.60 2.92 5.78; Ni 1.35 -6.10 -1.83; Ni 1.40 1.93 -6.11; Ni -1.43 1.93 -6.11; Si -4.29 -0.47 4.99; Ni -1.40 -6.17 -1.92; Si -0.27 -0.94 6.56; Ni 1.40 -2.13 -6.16; Al 2.94 5.97 0.42; Al -2.79 6.07 0.32; Ni -1.41 -2.11 -6.19; Al 2.84 -6.13 0.14; Si -2.03 5.54 3.36; Al -2.84 -0.11 -6.24; Al -2.78 -6.27 0.16; Al 2.80 -0.11 -6.26; O 1.59 -6.58 1.52; O -3.02 -5.18 3.56; O 3.61 0.60 5.96; Ni 4.23 3.97 -4.05; O 0.14 -4.75 5.37; Al 0.03 5.99 -4.02; Ni 4.31 -4.16 -4.04; O 4.25 -1.96 5.52; O -2.41 6.51 2.10; Al -0.01 3.97 -6.09; Al 0.01 -6.14 -3.94; Al -0.01 -4.13 -6.13; O -3.83 3.04 5.65; O 2.99 -5.92 3.62; O 3.19 6.55 2.13; O -0.75 6.55 3.78; Ni 4.28 6.02 -1.91; O -1.61 -0.71 7.44; O 1.04 -1.18 7.48; Ni 4.23 1.93 -6.13; Ni -4.24 -6.16 -1.93; O -3.12 5.44 4.54; Al 2.85 6.01 -3.99; Al -2.92 5.99 -4.04; Al -2.90 3.95 -6.07; Al 2.83 3.96 -6.11; Al 2.84 -6.15 -3.94; Al -2.83 -6.16 -3.97; Ni 4.30 -2.12 -6.23; Al 2.84 -4.13 -6.07; Al -2.82 -4.13 -6.10; Si -0.37 4.17 6.77; Si -4.32 4.44 5.01; Si 2.12 -7.15 3.00; O 0.19 5.43 5.94; Al -0.78 7.75 2.11; Ni 1.36 7.97 -0.04; Ni -1.38 8.08 -0.22; Si -4.34 1.92 6.69; Al 0.04 8.00 -2.08; O -3.05 1.51 7.55; O 1.03 7.95 2.12; O 4.07 -4.58 5.63; Ni -1.36 -8.23 -0.16; Si 4.13 -3.24 6.50; Al -0.04 1.98 -8.12; Ni 1.41 -8.27 -0.09; Al 0.03 -8.18 -2.01; Si -4.25 -5.71 4.51; O 1.75 6.96 4.42; O 0.79 -7.46 3.85; Si 2.31 7.55 3.00; Si 0.28 6.76 5.05; Ni -1.38 -0.09 -8.35; Al 0.02 -2.12 -8.20; O 2.77 -3.13 7.38; Ni 1.33 -0.07 -8.42; O 3.05 2.52 7.56; Ni -1.45 5.99 -6.03; O -3.14 -3.16 7.42; Ni 1.45 5.99 -6.09; Ni 1.38 -6.14 -5.97; Si -2.16 0.48 8.41; Ni -1.38 -6.17 -5.98; Si -0.34 -5.80 6.50; O 0.71 3.77 7.88; Al -2.88 8.02 -2.04; Al 2.83 8.07 -1.96; Al -2.91 1.93 -8.06; Al 2.81 1.94 -8.14; Si 2.11 -2.01 8.35; O 3.52 5.33 6.14; Al 2.83 -8.18 -1.98; Al -2.85 -8.19 -1.99; O -1.79 4.56 7.45; Al 2.87 -2.15 -8.21; Al -2.87 -2.14 -8.24; Ni -1.43 7.98 -4.03; O -0.83 1.17 8.97; Ni -4.27 8.03 -0.16; Ni 1.45 8.02 -4.04; O -1.67 -5.28 7.24; Ni -1.47 3.97 -8.12; Ni -1.40 -8.19 -3.97; Ni 4.27 -8.17 -0.13; Ni 1.38 4.02 -8.18; Ni 1.42 -8.18 -4.01; Ni 4.28 -0.11 -8.27; O -0.76 -7.22 5.87; Ni 1.38 -4.15 -8.26; Si 1.99 3.13 8.59; Ni -1.34 -4.15 -8.36; O 3.01 -8.47 2.92; Ni 4.23 5.98 -6.02; Si -0.32 -8.24 4.71; Si -2.20 -4.16 8.26; O -1.60 -8.61 3.79; O 3.36 -1.14 8.90; Ni 4.32 -6.16 -5.94; O 0.88 -5.96 7.53; O -0.93 -3.48 8.97; O -4.00 -7.12 5.29; O -1.06 9.21 2.97; O 1.55 1.96 9.61; Ni 4.26 8.04 -4.00; O -0.19 8.05 5.87; Ni 4.27 3.92 -8.13; Al -0.04 6.03 -7.99; Al 0.05 10.04 0.04; Ni 4.30 -8.16 -3.96; Al -0.01 8.01 -6.08; Ni 4.30 -4.17 -8.09; O 1.38 -2.57 9.65; O -3.08 0.01 9.65; O 3.18 8.97 3.51; Al 0.02 -8.19 -6.02; Al 0.00 -6.17 -8.12; Ni -1.63 2.03 -9.95; Ni 1.36 2.18 -9.99; Ni -1.43 10.03 -2.03; Al -2.93 5.96 -7.94; Si 0.11 1.54 10.23; Ni 1.40 10.05 -2.06; Si 3.79 6.73 6.91; Al 2.83 -6.16 -7.87; Ni 2.87 10.01 -0.13; Al -2.88 8.02 -6.02; Ni 1.53 -2.12 -10.10; Al -2.78 -6.19 -7.93; Al 2.87 8.02 -6.04; Ni -1.42 -2.26 -10.10; Al -2.90 10.05 0.23; Si -2.44 5.53 8.56; Al 2.84 -8.18 -5.97; Al -2.83 -8.18 -5.98; Al 2.91 6.02 -8.16; Al -0.03 0.15 -10.57; Al 3.49 -9.86 2.02; O -3.28 -9.92 2.11; Al -2.83 -0.08 -10.29; Al 2.82 0.01 -10.31; O 2.70 4.34 9.38; O 3.96 8.01 5.92; O 2.43 7.01 7.76; Si 0.01 -3.18 10.26; O -3.46 6.59 7.84; Al -0.01 10.02 -4.05; Si -2.21 -10.05 3.35; Si 2.01 -6.76 8.34; O 2.90 -7.63 7.30; O -3.13 -4.76 9.41; O 0.26 -9.60 5.39; O -3.06 9.57 4.58; O 2.92 -5.61 9.05; Ni 4.31 2.00 -9.98; Al -0.19 4.14 -10.26; Ni -4.25 10.06 -2.05; Si -4.36 -0.80 10.22; Si 4.09 -8.22 6.38; Al -2.84 10.04 -4.03; Al 2.86 10.06 -4.03; O -3.28 4.68 9.64; Ni 4.24 -2.01 -10.20; O 0.37 0.29 11.25; Si 4.01 9.30 4.97; O -1.20 6.24 9.33; Al 2.87 4.09 -10.17; O -0.57 2.77 11.01; Al -2.95 -4.21 -10.19; Al -3.01 4.15 -10.21; Al 2.94 -4.29 -10.18; O -0.81 -2.20 11.26; Ni -1.32 -8.17 -7.99; Ni 1.52 8.02 -8.12; Al 0.04 -4.45 -10.62; Ni -1.55 8.04 -8.12; Si 0.02 9.53 6.52; Ni 1.26 5.96 -9.90; Ni 1.44 -8.22 -8.13; O 3.49 -9.58 5.66; Ni -1.54 6.14 -9.81; O -3.22 -8.63 7.26; O 3.27 -0.06 11.32; Ni 1.40 10.02 -6.08; Ni 1.68 -6.29 -9.85; Ni -1.43 10.02 -6.10; O -3.70 -1.97 11.16; Ni -1.67 -6.29 -10.04; Si 3.90 4.60 10.42; O 0.51 -4.40 11.20; Si 1.91 8.35 8.50; O 1.35 9.44 7.45; Ni 4.24 -8.16 -7.87; Ni 4.31 8.07 -8.00; Si -4.32 -5.69 9.93; O 1.29 -7.68 9.45; Ni 4.30 -6.26 -9.65; O -1.23 -8.28 9.02; O 0.70 8.01 9.51; Si -0.21 7.00 10.35; Ni 4.35 10.05 -6.02; Ni -3.91 6.63 -9.92; O 3.96 3.34 11.48; Si -2.18 -9.34 8.26; O -1.28 -10.38 7.41; Al 0.03 8.09 -10.00; O -3.84 -7.20 9.95; Al -0.04 10.02 -8.10; Si -0.12 -8.04 10.20; O 0.83 6.22 11.39; O -0.62 -6.82 11.17; Al 2.92 10.07 -7.92; Al -0.06 -8.34 -10.16; Ni -2.88 -8.34 -9.75; O 4.01 -5.07 11.46; O 3.56 5.94 11.24; O 3.20 8.93 9.25; Al -2.84 10.10 -8.13; Al 2.65 7.92 -10.64; Al 3.09 -8.31 -10.24; Al -2.55 8.48 -10.59; Ni 1.63 10.00 -9.80; O -2.99 -10.20 9.37; Al -3.68 -8.16 11.35; O -0.95 8.78 -11.47; Ni 4.11 9.76 -9.88; O -3.72 8.37 11.27; O 0.04 -9.35 11.11; Si -4.24 9.46 10.22; O 3.71 -9.51 11.02"}, "notes_on_the_results": {"doubts": ["In RPBE, at the interface, there's no value. Another form or spin state lies over 0.05 eV below r²SCAN's lowest there, in that method."]}, "run_times": ["relaxations with the learned potential PET-MAD, which propose the guest's sites, 4 runs (128 to 320 atoms): 245 to 2,886 s each on 16 vCPUs (AMD EPYC).", "r²SCAN relaxation, 3 runs (128 to 129 atoms): 140 to 185 s each on 8 vCPUs (AMD EPYC).", "r²SCAN single point, with a search for lower electronic states, in the DFT code, 4 runs (128 to 321 atoms): 41 to 426 s each on one H100.", "r²SCAN single point, with a search for lower electronic states, in the DFT code, 10 runs (129 to 321 atoms): 32 to 514 s each on one H200.", "PBEsol stresses of the perfect crystal, for its lattice, in the DFT code (2 atoms): 5 s on 16 vCPUs (AMD EPYC).", "PBEsol single point, with a search for lower electronic states, in the DFT code (129 atoms): 189 s on 16 vCPUs (Intel Xeon).", "PBEsol single point, with a search for lower electronic states, in the DFT code, 5 runs (128 to 321 atoms): 19 to 133 s each on one H200.", "RPBE stresses of the perfect crystal, for its lattice, in the DFT code (2 atoms): 7 s on 16 vCPUs (AMD EPYC).", "RPBE single point, with a search for lower electronic states, in the DFT code (129 atoms): 127 s on 16 vCPUs (AMD EPYC).", "RPBE single point, with a search for lower electronic states, in the DFT code, 3 runs (128 to 321 atoms): 23 to 162 s each on one H100.", "r²SCAN relaxation, 18 runs (320 to 321 atoms): 13 to 90 s each on one H200.", "r²SCAN relaxation, 8 runs (320 to 321 atoms): 16 to 113 s each on one H100.", "RPBE single point, with a search for lower electronic states, in the DFT code, 4 runs (320 to 321 atoms): 40 to 150 s each on one H200.", "PBEsol single point, with a search for lower electronic states, in the DFT code, 2 runs (320 to 321 atoms): 127 to 128 s each on one H100."]}